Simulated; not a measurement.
{"formula": "CaCu4Ga8", "space_group": "I4/mmm", "property": "electric field gradients and quadrupole couplings", "method": {"name": "r²SCAN", "program": "dft", "known_error": "In our tests on 74 crystals, 83 quadrupole couplings of various elements lay typically 10% from the measured ones, and within 25% four times in five, though small ones can be far off."}, "notes": ["The gradients are for atoms at rest. Vzz is the tensor's principal value of largest size. A coupling is the size of eQVzz/h, for the isotope's tabulated quadrupole moment Q (Stone, IAEA, INDC(NDS)-0833, 2021). A site's number counts its element's sites in the structure's order."], "caution": "Some of these results are doubtful; see the notes after them.", "structure": {"cell": {"a": 8.777, "c": 5.178}, "sites": [["Ca", "2a", 0, 0, 0], ["Cu", "8f", 0.25, 0.25, 0.25], ["Ga", "8i", 0.3466, 0, 0], ["Ga", "8j", 0.2798, 0.5, 0]], "relaxed_in": "r²SCAN", "starting_structure": "a calculated one from the Alexandria database"}, "values": {"sites": {"Ca": {"Vzz_1e21_V_per_m2": 0.55, "asymmetry": 0.0, "isotope": "43Ca", "quadrupole_coupling_size_MHz": 0.54, "highest_NQR_line_MHz": 0.116}, "Cu": {"Vzz_1e21_V_per_m2": -1.72, "asymmetry": 0.29, "Vzz_axis": "at 77° to its shortest bond (to Ga)", "isotope": "63Cu", "quadrupole_coupling_size_MHz": 9.13, "highest_NQR_line_MHz": 4.63}, "Ga1": {"Vzz_1e21_V_per_m2": 4.66, "asymmetry": 0.15, "isotope": "69Ga", "quadrupole_coupling_size_MHz": 19.3, "highest_NQR_line_MHz": 9.66}, "Ga2": {"Vzz_1e21_V_per_m2": 5.08, "asymmetry": 0.13, "isotope": "69Ga", "quadrupole_coupling_size_MHz": 21.0, "highest_NQR_line_MHz": 10.5}}}, "ground_state": {"method": "r²SCAN", "program": "dft", "energy_above_hull_meV_per_atom": 51, "magnetic_order": "none"}, "notes_on_the_results": {"notes": ["By Löwdin's projections, Cu's d orbitals hold 9.71 electrons, and dxy + dx²−y² − (dxz + dyz)/2 − dz² is −0.03, with z along the axis of Vzz. These counts move charge from anions to cations, so they compare only between sites with like neighbours, and to about 0.03 electron. A positive imbalance makes Vzz more positive, but uneven p orbitals, which aren't counted, often outweigh it.", "At Ca, Ga1 and Ga2, a coarser mesh of k-points may change the gradient by up to a quarter, or by 0.04 × 10²¹ V/m² where it is small."]}, "run_times": {"this_property": ["r²SCAN single point with electric field gradients (13 atoms, 1,215 k-points): 16 s on 16 vCPUs (AMD EPYC).", "r²SCAN single point with electric field gradients (13 atoms, 500 k-points): 28 s on 4 vCPUs (AMD EPYC).", "r²SCAN single point (13 atoms, 500 k-points): 39 s on 4 vCPUs (AMD EPYC).", "Together these used 8.7 vCPU-minutes."]}}